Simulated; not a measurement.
{"formula": "CoRh2Ir", "space_group": "I4/mmm", "property": "optical response and colour of a metal", "method": {"name": "r²SCAN", "program": "dft", "known_error": "In our tests on 21 metals, its reflectance near 633 nm missed the measured one by 4 percentage points in the median, but by 19 to 28 in copper, TiN and AuAl₂, and in an earlier test by 38 in VN."}, "notes": ["The spectrum is that of independent particles, without local fields or spin–orbit coupling. The free electrons' damping isn't calculated, but taken as 0.1 eV. The transitions between bands are smeared by 0.1 eV, and their lifetimes, which would smooth peaks and dips, are left out.", "A reflectance is a flat surface's at normal incidence, and the colour is that of its mirror reflection in daylight. They and ε are means over polarisations. The film is free-standing and has that mean ε, and the sunlight is AM1.5G. The sphere is far smaller than the wavelength, and a value for a range is a mean over photon energy.", "These are the figures of the magnetic order that is given, and can change much with that order. The plasma energy and colour can be far off if the moments are false. Its magnetic order, with its orbitals, has less symmetry than the structure, and so adds to any difference between polarisations. Domains, or warmth, would average that part out.", "The lowest plasmon is taken as the first energy at which ε₁ rises through zero with an ε₂ under 2, or under 5 if that zero is sharp.", "The remaining notes are on the crystal's structure and ground state.", "r²SCAN puts the magnetic metals Cr, Fe and Co too low in energy beside many of their compounds, so one that has been made can seem unstable, most of all where that element is among its competing phases.", "r²SCAN can give a metal moments that are too large, or that the real one lacks, and can choose the wrong order."], "caution": "The crystal's structure or ground state is in some doubt; see the notes after the results.", "structure": {"cell": {"a": 3.756, "c": 7.524}, "sites": [["Co", "2a", 0, 0, 0], ["Rh", "4d", 0, 0.5, 0.25], ["Ir", "2b", 0, 0, 0.5]], "relaxed_in": "r²SCAN", "starting_structure": "a calculated one from the Alexandria database"}, "values": {"unscreened_plasma_energy_of_free_electrons_eV": 4.13, "least_unscreened_plasma_energy_over_polarisations_eV": 3.95, "polarisation_of_plasmon_and_onset": "none, as they are those of the mean ε", "lowest_plasmon_eV": null, "interband_onset_eV": null, "reflectance_percent": {"450 nm": 74, "550 nm": 76, "633 nm": 77, "650 nm": 77}, "permittivity_at_633_nm": {"ε1": -28, "ε2": 40}, "interband_ε2": {"0.5 eV": 192, "0.75 eV": 137, "1 eV": 110, "1.25 eV": 91, "1.5 eV": 65, "2 eV": 39, "3 eV": 17, "5 eV": 5.3}, "plasmonic_quality_−ε1/ε2_at_633_nm": 0.69, "colour_CIELAB": {"L*": 90, "a*": 0, "b*": 1, "C*": 1}, "sunlight_absorbed_by_an_opaque_piece_percent": 23, "daylight_through_a_10_nm_film_percent": 9, "width_of_hyperbolic_range_eV": 0.0, "absorption_of_a_small_sphere_in_water_um2_per_um3": {"400 to 700 nm": 7.2, "700 to 1350 nm": 1.7}, "mean_interband_ε2_from_800_to_2500_nm": 113}, "ground_state": {"method": "r²SCAN", "program": "dft", "energy_above_hull_meV_per_atom": 41, "magnetic_order": "antiferromagnetic"}, "notes_on_the_results": {"notes": ["The free electrons' plasma energy is 4.13 eV (4.2 across c and 4.0 along c). The mean ε₁ first rises through zero at 9.03 eV, but with an ε₂ of 2.2 that is too damped to count as a plasmon. With such a loss a zero counts only if its width is under a fifth of its energy, and this one's width is 4.19 eV. The mean ε has no plasmon up to 24 eV.", "The mean ε₂ of the transitions between bands is already over 1 at 0.3 eV, the lowest energy that is looked at, so no onset is given.", "At 633 nm, depending on the polarisation, it reflects 77% across c and 76% along c, a contrast of 2 points by the unrounded values.", "The absorption of a small sphere of it in water has no strong, clear peak between 0.5 and 5 eV, but rises to 74 μm² per μm³ by 5 eV. The sphere's plasmon needs ε₁ near −3.5 and a small ε₂.", "The remaining notes are on the crystal's structure and ground state.", "In its magnetic order, a distortion strains the crystal by up to 0.3% and shifts atoms by up to 0.01 Å, which is averaged out in the structure that is given."]}, "run_times": {"this_property": ["r²SCAN single point with independent-particle optics (8 atoms, 882 k-points, 144 bands, k·p interpolation between the k-points, spin-polarised): 2.4 min on 16 vCPUs (AMD EPYC)."]}}